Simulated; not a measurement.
{"step": "H2O* + I* → HI* + OH*", "face": "θ-CuAl₂(101)", "about": "Part of a network of reactions for the thermal atomic layer deposition of CuAl2 on itself. The slab was cut from the crystal at rev-vdW-DF2's lattice (a = 6.044, c = 4.870 Å), and is 6.3 Å thick, with its lowest 42% of atoms held and Al and Cu outermost. In rev-vdW-DF2 its surface energy is 20% above that of the lowest face that was tried, (001), at chemical potentials midway between those of the film's equilibria with its two neighbouring solids. In rev-vdW-DF2's tests of this slab with Cl, CO and an adatom, a finer k-mesh than the energies' moved an energy of adsorption by up to 0.03 eV (2.5%), a wider cell (where the site was the same) by 0.01 eV (1.1%), and more held layers by 0.11 eV (10.4%), where the percentages are of those energies' mean size. By rev-vdW-DF2's static energies this ending would take up more Al even at the film's Al-poor limit, so a lone fragment here binds to a face that would probably be partly covered. The film is taken to be this form of the crystal, though it may grow in another, or be amorphous.", "method": "Plane-wave PAW DFT in our DFT code. rev-vdW-DF2 made the structures and vibrations, from starts that learned potentials proposed, and r²SCAN+rVV10, optB88-vdW and RPBE are single points on those structures. optB88-vdW is close kin to rev-vdW-DF2, so their agreement shows little, and RPBE has no dispersion, so it binds large fragments too weakly. A star marks what is adsorbed. Each fragment is alone in its cell on a clean face, where a film that grows is crowded and rough. Energies are electronic, with no zero-point energy unless they say so. The slab is Al48Cu24, with its lowest 30 atoms held, in a cell of 1.41 nm² by 22.5 Å, with a dipole correction. Its k-mesh is 2×2 shifted for structures and 3×3 shifted for energies, which are extrapolated from a Gaussian smearing of 0.2 eV. Each energy had a search for lower electronic states. rev-vdW-DF2's also tested for a magnet, and the other methods have spin only where it found one. Wavenumbers are with the slab held still, so by the reduced mass the stretch of a bond to one of its atoms is too low, by up to about half where that atom is much the lighter. Reactants and products are each at their lowest found, and apart, from runs that aren't among those timed here. Atoms count as bonded within 1.22 times the sum of their covalent radii plus 0.1 Å, and hollows of different stacking aren't told apart.", "search": "The learned potential PET-MAD began 18 scans and 40 guesses with the bonds half made, and refined the lowest, which it also tried at 24 other places. Another learned potential climbed from 32 copies of the lowest tops. DFT tried 2 of the lowest paths, and a lower one may exist. Moves between sites and conformers are taken to be faster than the step. One calculator jumped between all these structures, which is the likely cause of any warning on its trajectory's energy.", "known_errors": ["Against 15 barriers of small molecules on Ru, Rh, Ir and NiAl, derived from measurements (three are those of functionals that match molecular beams, one of them RPBE), the mean absolute error was 0.41 eV (46% of the mean size) in rev-vdW-DF2, 0.50 (55%) in r²SCAN+rVV10, 0.35 (39%) in optB88-vdW and 0.16 (18%) in RPBE. On average rev-vdW-DF2 put the 7 from the gas 0.56 eV (77%) too low, the 5 splittings on the surface 0.29 eV (31%) too low and the 3 recombinations 0.28 eV (22%) too high. In rev-vdW-DF2, 29 differences between them of over 0.2 eV (0.87 on average) were 58% off, and 86% had the right sign. So rev-vdW-DF2 missed our pass mark (0.2 eV and 25%, with differences under 50% off and 85% right in sign). RPBE met it. Trends between faces are barely tested. No measured case had a halogen, a precursor or a large ligand, or was on Mo or a silicide.", "A random 162 steps were searched again on PET-MAD alone, about three times as hard and from another seed. In rev-vdW-DF2 its top was over 0.1 eV lower (about 14% of a typical barrier) in 24, and that much higher in 11. Only 10 of the lower ones were converged saddles that lead to the products, and those were at most 0.5 eV lower.", "As a test of the program alone, VASP made r²SCAN+rVV10 single points on the same structures for 1099 steps of smaller fragments without spin. Its barriers differed from our DFT code's by a mean 0.004 eV (0.6% of their mean size), and by at most 0.03."], "outcome": "The top is a saddle that was converged on DFT's forces, with a negative curvature along its mode. DFT relaxations from its two sides gave the structures before and after it. Those could stop at 0.05 eV/Å, so either may be a shelf and no true minimum.", "top_above_the_reactants_eV": {"rev-vdW-DF2": 0.83, "r²SCAN+rVV10": 0.98, "optB88-vdW": 0.75, "RPBE": 0.85, "range": "0.23 eV, 27% of their mean size (0.23 eV without RPBE)"}, "reaction_energy_eV": {"rev-vdW-DF2": 0.8, "r²SCAN+rVV10": 0.93, "optB88-vdW": 0.71, "RPBE": 0.81, "range": "0.22 eV, 27% of their mean size (0.22 eV without RPBE)", "signs": "agree"}, "rates": {"about": "By transition-state theory, at kT/h over the highest in free energy of the top and the two sides, with no tunnelling, diffusion or count of equivalent paths. Where two fragments meet, a constant is per site, and is to be multiplied by both coverages. The adsorbate's atoms vibrate harmonically on a rigid slab, with imaginary modes and those under 50 cm⁻¹ raised to that, which understates the entropy of what is loosely bound.", "°C": [200, 300, 400], "forward": {"rev-vdW-DF2_zero_point_change_to_the_top_eV": -0.13, "rev-vdW-DF2_prefactor_over_the_top_at_300_°C_per_s": "2.4e+12", "log10_rate_constant_per_s": {"rev-vdW-DF2": [5.0, 6.3, 7.2], "r²SCAN+rVV10": [3.3, 4.9, 6.0], "optB88-vdW": [5.8, 7.0, 7.8], "RPBE": [4.8, 6.1, 7.0], "range": [2.5, 2.1, 1.8], "range_without_RPBE": [2.5, 2.1, 1.8]}}, "backward": {"rev-vdW-DF2_zero_point_change_to_the_top_eV": 0.0, "rev-vdW-DF2_prefactor_over_the_top_at_300_°C_per_s": "8.6e+11", "log10_rate_constant_per_s": {"rev-vdW-DF2": [11.7, 11.7, 11.7], "r²SCAN+rVV10": [11.4, 11.4, 11.5], "optB88-vdW": [11.6, 11.6, 11.6], "RPBE": [11.6, 11.6, 11.6], "range": [0.3, 0.3, 0.2], "range_without_RPBE": [0.3, 0.3, 0.2]}}}, "in_rev-vdW-DF2": {"apart": {"H2O*": "O to 1 Al", "I*": "I to 1 Al and 1 Cu", "HI*": "no bond to the slab", "OH*": "O to 1 Al and 1 Cu"}, "along_the_path": {"before": {"eV_against_the_top_on_the_structures_mesh": -0.65, "parting_O1–H2_Å": 0.99, "forming_H2–I4_Å": 2.62, "bonded": "O to 1 Al; I to 1 Al and 1 Cu"}, "top": {"eV_against_the_top_on_the_structures_mesh": 0.0, "parting_O1–H2_Å": 1.58, "forming_H2–I4_Å": 1.72, "bonded": "O to 1 Al"}, "after": {"eV_against_the_top_on_the_structures_mesh": -0.02, "parting_O1–H2_Å": 1.9, "forming_H2–I4_Å": 1.66, "bonded": "O to 1 Al"}}, "at_the_top": {"bonds_to_the_slab_Å": {"O1–Al(s)": [1.8]}, "own_bonds_Å": {"O1–H3": 0.97, "H2–I4": 1.72}, "bader_charge_e": -0.83, "bader_charges_e": {"O1": -1.35, "H2": 0.16, "H3": 0.56, "I4": -0.21}, "work_function_eV": {"clean": 4.6, "with_it": 4.62}, "largest_move_of_a_slab_atom_Å": 0.23, "wavenumbers_cm-1": "51i 13 31 54 173 370 432 560 609 876 1368 3648", "structure_Å": "O1 0.00 0.00 1.44; H2 1.39 -0.15 2.17; H3 -0.66 -0.25 2.11; I4 2.91 -0.46 2.90; Al(s) -0.58 0.83 -0.05"}}, "run_times": ["a search for a fragment's poses with the learned potential PET-MAD (75 atoms): 125 s on 16 vCPUs (AMD EPYC).", "a search for a step's saddles with the learned potential PET-MAD (76 atoms): 1,251 s on 16 vCPUs (AMD EPYC).", "rev-vdW-DF2 search for a saddle and its ends in our DFT code, with the learned potential PET-MAD choosing the steps, 2 runs (76 atoms): 116 to 698 s each on 16 vCPUs (Intel Xeon).", "rev-vdW-DF2 relaxation of a slab in our DFT code (72 atoms): 53 s on 16 vCPUs (Intel Xeon).", "rev-vdW-DF2 single point on a slab in our DFT code, with a search for lower electronic states, 3 runs (72 to 76 atoms): 18 to 276 s each on 16 vCPUs (AMD EPYC, Intel Xeon).", "r²SCAN+rVV10 single point on a slab in our DFT code, with a search for lower electronic states, 2 runs (72 to 76 atoms): 152 to 210 s each on 16 vCPUs (Intel Xeon).", "optB88-vdW single point on a slab in our DFT code, with a search for lower electronic states, 2 runs (72 to 76 atoms): 28 to 67 s each on 16 vCPUs (AMD EPYC, Intel Xeon).", "RPBE single point on a slab in our DFT code, with a search for lower electronic states, 2 runs (72 to 76 atoms): 21 to 26 s each on 16 vCPUs (AMD EPYC).", "searches for saddles and their ends with a learned potential, and not DFT (76 atoms): 34 s on one shared H100.", "rev-vdW-DF2 force constants of an adsorbate by finite differences in our DFT code (76 atoms): 758 s on 16 vCPUs (Intel Xeon)."]}